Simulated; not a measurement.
{"formula": "Na2CrO4", "space_group": "Cmcm", "property": "relaxed structure and formation energy", "method": {"name": "r²SCAN", "program": "dft", "known_error": "On oxides and halides in our tests, it missed measured formation enthalpies by 0.07 eV per atom and volumes by 1% on average. Its competing phases and elements may have used one too. Put on one zero, their energies agreed within 0.13 meV per atom in nine of ten, but about one magnetic run in fifty ended in another state."}, "notes": ["A learned potential took the relaxation's first steps, and DFT finished it. No distortion of lower symmetry was looked for, except any that an order of spins or orbitals brings, so the crystal may be unstable against one.", "The hull is built from a list of measured and predicted phases of these elements, in the same method. Most of those were relaxed by a learned potential and then loosely by DFT, which in a few left the potential's cell as it was.", "In our tests the cohesive energies of 22 transition metals missed by 0.4 eV per atom on average, and a compound carries its elements' errors in proportion.", "A label such as Na1 counts that element's sites, in the structure's order.", "The formation energy is relative to bcc Na, antiferromagnetic bcc Cr and O₂ molecules.", "In a chromate or an alkali metal's vanadate, the gap in r²SCAN can be too wide, as four were by 15 to 23% in our tests."], "values": {"formation_energy_eV_per_atom": -2.063, "energy_above_hull_meV_per_atom": 0, "cohesive_energy_eV_per_atom": 4.49, "band_gap_eV": 3.12, "gap_is_direct": true, "least_direct_gap_eV": 3.12, "density_g_per_cm3": 2.84, "volume_Å3_per_atom": 13.52, "magnetic_order": "none", "dimensions_of_bonding": 3, "is_polar": false, "nearest_neighbours_Å": {"Cr–O": 1.63, "Na–O": 2.29}, "neighbours": {"Na1": "6 O (2 at 2.34 and 4 at 2.40 Å) [NaO₆ octahedron, angles 82 to 98°]", "Na2": "6 O (2 at 2.29, 2 at 2.47 and 2 at 2.96 Å) [4 more O at 3.26 Å]", "Cr": "4 O (2 at 1.63 and 2 at 1.65 Å) [CrO₄ tetrahedron]", "O1": "1 Cr at 1.63 Å and 2 Na at 2.29 and 2.34 Å", "O2": "1 Cr at 1.65 Å and 4 Na (2 at 2.40, 1 at 2.47 and 1 at 2.96 Å)"}, "shortest_distances_of_other_pairs_Å": {"Na–Cr": 3.04, "Na–Na": 3.37}, "lowest_mixture_of_other_formulas": [{"formula": "Na9Cr7O24", "space_group": "R-3c", "share_of_atoms": 0.571, "formation_energy_eV_per_atom": -2.055, "structure_is_by_analogy": true}, {"formula": "Na3CrO4", "space_group": "Pnma", "share_of_atoms": 0.343, "formation_energy_eV_per_atom": -1.989, "structure_is_from": "the Materials Project"}, {"formula": "NaO2", "space_group": "Pnnm", "share_of_atoms": 0.086, "formation_energy_eV_per_atom": -0.856, "structure_is_from": "the Materials Project"}], "energy_above_that_mixture_meV_per_atom": -134}, "measured": ["Measured at 296 K: a = 5.862 Å, b = 9.251 Å and c = 7.145 Å (Nimmo, Acta Crystallographica B 37, 431, 1981; COD 2107101). The relaxed volume is 2.3% smaller. In the measured cell, the relaxed fractional coordinates put every atom within 0.02 Å of its measured place.", "The measured enthalpy of formation is −1.987 eV per atom, at room temperature, taken here to be of the form with space group Cmcm (quoted by Friedrich et al., arXiv:1811.08952, 2018).", "The measured heat capacity is 20.3 J/(K·mol of atoms), at 298.15 K, by adiabatic calorimetry (Ferrante et al., Bureau of Mines Report of Investigations 7691, 1972).", "The measured standard entropy is 25.23 J/(K·mol of atoms), at 298.15 K, by adiabatic calorimetry (Ferrante et al., Bureau of Mines Report of Investigations 7691, 1972).", "A measured enthalpy of formation is usually for about 298 K, and from the elements in their standard states. It includes zero-point motion and the heat that the compound and its elements take up from 0 K, which a calculated formation energy leaves out.", "Measured: cohesive energy 2950.1 kJ/mol, or 4.368 eV per atom (enthalpy of atomisation at 298.15 K).", "Measured: cohesive energy 2950.1 kJ/mol (298 K).", "Measured: density 2.72 g/cm³ (orthorhombic, 298 K).", "Measured: density 2.72 g/cm³.", "Measured: formation enthalpy -1.987 eV/atom (orthorhombic, 298 K).", "Measured: formation enthalpy -1342.2 kJ/mol (298 K).", "Measured: formation enthalpy -1341 kJ/mol (298.15 K).", "Measured: volume 13.84 Å³/atom (diffraction)."], "structure": {"cell": {"a": 5.839, "b": 9.152, "c": 7.085}, "sites": [["Na", "4a", 0, 0, 0], ["Na", "4c", 0, 0.3139, 0.25], ["Cr", "4c", 0, 0.6458, 0.25], ["O", "8f", 0, 0.2506, 0.5629], ["O", "8g", 0.2297, 0.5405, 0.25]], "relaxed_in": "r²SCAN", "before_relaxation": {"source": "a measured one from the Crystallography Open Database", "space_group": "Cmcm", "cell": {"a": 5.862, "b": 9.251, "c": 7.145}, "sites": [["Na", "4a", 0, 0, 0], ["Na", "4c", 0, 0.3118, 0.25], ["Cr", "4c", 0, 0.6464, 0.25], ["O", "8f", 0, 0.2507, 0.564], ["O", "8g", 0.23, 0.5424, 0.25]]}}, "notes_on_the_results": {"notes": ["Through its 6 O, Na1 shares faces with 2 Na, edges with 2 Na, and corners with 4 Na (Na–O–Na 103°) and 6 Cr. Through its 6 O, Na2 shares faces with 2 Na, an edge with 1 Cr, and corners with 8 Na (Na–O–Na 103 to 179°) and 4 Cr. Through its 4 O, Cr shares an edge with 1 Na, and corners with 10 Na.", "Another structure of this formula, one from the Materials Project in space group R-3, lies 28 meV per atom above the crystal.", "The relaxed crystal is itself among the listed phases, one from the Materials Project, and the Materials Project or the COD lists a sample in its space group.", "No moments survive from a start with parallel spins.", "The band gap is direct, at the zone-boundary point k = (0, 1, 0). Here k is in the reciprocal axes of the conventional cell."]}, "run_times": {"relaxation_and_ground_state": ["r²SCAN single point, 2 runs (14 atoms): 7 s (192 k-points) and 12 s (48 k-points, spin-polarised) on 4 vCPUs (AMD EPYC).", "r²SCAN relaxation (14 atoms, 48 k-points, 6 steps): 16 s on 4 vCPUs (AMD EPYC).", "r²SCAN single point with band energies, 2 runs (14 atoms, 48 k-points): 5 s (bands at 8 k-points) and 9 s (bands at 77 k-points) on 4 vCPUs (AMD EPYC).", "Together these used 3.3 vCPU-minutes."]}}